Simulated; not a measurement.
{"formula": "NaLa2GaS5", "space_group": "Cmc2_1", "property": "spin–orbit splittings at the band edges", "method": {"name": "r²SCAN with spin–orbit coupling", "program": "dft", "known_error": "In our tests on 11 semiconductors with no atom heavier than tellurium, r²SCAN's split-off energies were typically 5% under the measured ones (in Carrier and Wei, arXiv:cond-mat/0403409), while its gaps are usually too narrow, and its spin splittings have had only one test against measurement (Sakano et al., arXiv:1205.3005)."}, "notes": ["The bands, and so the gap, were made self-consistent with spin–orbit coupling, with no atom moved.", "Coordinates of k are in the reciprocal axes of the conventional cell.", "The remaining notes are on the crystal's structure and ground state.", "The gap in r²SCAN is typically 20 to 30% too narrow, by our tests."], "structure": {"cell": {"a": 3.956, "b": 17.425, "c": 11.784}, "sites": [["Na", "4a", 0, 0.2056, 0], ["La", "4a", 0, 0.1197, 0.3342], ["La", "4a", 0, 0.1343, 0.7048], ["Ga", "4a", 0, 0.4413, 0.5749], ["S", "4a", 0, 0.04, 0.971], ["S", "4a", 0, 0.2906, 0.3339], ["S", "4a", 0, 0.3239, 0.6625], ["S", "4a", 0, 0.3602, 0.0133], ["S", "4a", 0, 0.4949, 0.2434]], "relaxed_in": "r²SCAN", "starting_structure": "a calculated one from the Alexandria database"}, "values": {"r²SCAN_gap_without_the_coupling_eV": 1.66, "r²SCAN_gap_with_the_coupling_eV": 1.65, "valence_top_at": "Γ", "conduction_bottom_at": "zone-boundary point k = (0, 1, 0)", "valence_spin_splitting_meV": 0, "valence_spin_splitting_coefficient_α_eV_Å": "under 0.05", "conduction_spin_splitting_meV": 0, "conduction_spin_splitting_coefficient_α_eV_Å": "under 0.05"}, "ground_state": {"method": "r²SCAN", "program": "dft", "energy_above_hull_meV_per_atom": 27, "magnetic_order": "none"}, "notes_on_the_results": {"notes": ["Without the coupling, neither edge is a threefold level that lies clear of the other bands, so no split-off energy is given.", "Spins at the valence edge: the band's two branches lie within 1 meV of each other. Near Γ they have no splitting that is linear in k, or one with a coefficient under 0.05 eV Å. The fit gives about 0.015, which is too small to be resolved here.", "Spins at the conduction edge: the band's two branches lie within 1 meV of each other. Near the zone-boundary point k = (0, 1, 0) they have no splitting that is linear in k, or one with a coefficient under 0.05 eV Å. The fit gives about 0.025, which is too small to be resolved here."]}, "run_times": {"this_property": ["r²SCAN+SOC single point with band energies (18 atoms, 24 k-points, with a search for the band edges over many further k-points): 50 s on 16 vCPUs (AMD EPYC)."]}}